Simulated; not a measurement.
{"formula": "Pd6GeBi", "space_group": "P4/mmm", "property": "orbital make-up of the electronic states", "method": {"name": "r²SCAN, with Löwdin's projections of the states", "program": "our DFT code", "known_error": "In our tests on 61 crystals, our DFT code and VASP agreed within 0.05 eV on a centre and 1 point on a share nine times in ten, but another choice of orbitals often changes a share by 10 to 60% of itself, and typically moves a centre by 0.1 eV, or by 0.3 for an early metal's d and 0.7 for a metal's p."}, "notes": ["Our DFT code projects the states on free atoms' orbitals, made orthogonal by Löwdin's method, and our own script averages over energy, so counts and shares are approximate.", "A shell's centre is the mean energy of the middle 80% of its filled states, over all its element's atoms, and its marks are the means around their 10% and 90% points. Its count includes its share of the bonds, so a formally empty shell has one too.", "Energies are from the Fermi level, and states are counted down to −12 eV, or −17 for Ge 4s, Ge 4p, Bi 6s and Bi 6p. A shell may have gaps between its marks, so its centre is a mean and needn't be a level. Weight in a distant band can pull a mark far out, and the centre too.", "Densities of states are of both spins, and are converged to about 5%, except beside narrow peaks and in dips. Those at the Fermi level are averaged over about 0.1 eV, so beside a steep edge they take in its tail.", "The rest of the states lies in shells that aren't named, such as most elements' outer s, or in no orbital, as between the atoms. Most metals' empty p shells aren't projected on, so their neighbours' counts and shares take in part of that weight.", "These states are calculated without spin–orbit coupling, which would split Bi 6p."], "structure": {"cell": {"a": 4.029, "c": 7.905}, "sites": [["Pd", "1a", 0, 0, 0], ["Pd", "1b", 0, 0, 0.5], ["Pd", "4i", 0, 0.5, 0.2319], ["Ge", "1c", 0.5, 0.5, 0], ["Bi", "1d", 0.5, 0.5, 0.5]], "relaxed_in": "r²SCAN", "starting_structure": "a calculated one from the Alexandria database"}, "values": {"filled_shells": {"Pd 4d": {"electrons_per_atom": 9.3, "centre_eV": -3.11, "lower_mark_eV": -5.1, "upper_mark_eV": -1.4}, "Ge 4s": {"electrons_per_atom": 1.5, "centre_eV": -8.99, "lower_mark_eV": -10.6, "upper_mark_eV": -1.5}, "Ge 4p": {"electrons_per_atom": 2.5, "centre_eV": -4.78, "lower_mark_eV": -6.2, "upper_mark_eV": -1.9}, "Bi 6s": {"electrons_per_atom": 1.7, "centre_eV": -11.5, "lower_mark_eV": -12.9, "upper_mark_eV": -2.6}, "Bi 6p": {"electrons_per_atom": 2.9, "centre_eV": -4.81, "lower_mark_eV": -6.4, "upper_mark_eV": -1.5}}, "states_at_the_fermi_level_per_eV_per_atom": 0.38, "mean_states_per_eV_per_atom_in_ranges_from_the_fermi_level": {"−1.5 to 0 eV": 0.62, "−0.3 to 0 eV": 0.25, "0 to 0.3 eV": 0.67, "0 to 1.5 eV": 0.48}, "shares_at_the_fermi_level_percent": {"Pd 4d": 55, "Bi 6p": 21, "Ge 4p": 12, "Bi 6s": 1, "Ge 4s": 1, "the rest": 9}, "states_at_the_fermi_level_per_eV_per_atom_of_its_element": {"Pd 4d": 0.28, "Ge 4s": 0.02, "Ge 4p": 0.37, "Bi 6s": 0.04, "Bi 6p": 0.65}}, "ground_state": {"method": "r²SCAN", "program": "our DFT code", "energy_above_hull_meV_per_atom": 61, "magnetic_order": "none"}, "notes_on_the_results": {"notes": ["Within 1.5 eV of the Fermi level the density of states, per eV and atom and averaged over about 0.1 eV, is highest (1.42) at the lower end of that range. Within 1.5 eV of the Fermi level it is lowest (0.17) at −0.35 eV."]}, "run_times": {"this_property": ["Our DFT code, r²SCAN single point with density of states (8 atoms, 405 k-points, 2,304-point k-mesh for the density of states): 14 s on 16 vCPUs (AMD EPYC)."]}}